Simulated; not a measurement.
{"material": "amorphous Ti₀.₈Hf₀.₂O₂ on monolayer MoS₂", "family": "amorphous insulators on monolayer channels", "design": {"channel": "MoS2", "host": "Ti", "guest": "Hf", "share": 0.2, "nitrogen": 0}, "what": "one periodic stack of amorphous Ti₀.₈Hf₀.₂O₂ and monolayer MoS₂, with two interfaces", "formula": "Hf8Mo12Ti32H8O84S24", "method": "A stack is periodic, with one perfect trigonal prismatic sheet of 12 formula units between the two faces of a film of the insulator. The film was melted and quenched alone by the learned potential PET-MAD, with every mass set to 25 u, and four hydrogens on each face, which extra anions balance (two H₂O in an oxide). Restraints kept it within 21 Å, the anions apart, and each hydrogen on an anion near its face. That potential, with D3's dispersion, laid the sheet on the film and set the stack's height. Then r²SCAN+rVV10 relaxed its atoms for up to about eight steps at Γ, and r²SCAN at one other k-point lined up the sheet and the film's middle by the potentials at their atoms. The insulator's edges are medians over 6 cells of the glass alone, which PET-MAD quenched and r²SCAN relaxed. They are from PBE0 with 1/ε∞ of exact exchange, in one snapshot of PET-MAD's zero-point and 300 K vibrations. The sheet is cut from the 2H crystal, as r²SCAN+rVV10 relaxes that. Its edges are the free sheet's in HSE06, each moved as spin–orbit coupling moves r²SCAN's. The code is our DFT code, but for the crystal, the spin–orbit shifts and the glass's ε∞, which are VASP's.", "check_against_measurements": {"summary": "This method failed its check, against 20 barriers for holes by photoemission on MoS₂ and WS₂ of one or more layers. A change of insulator was 1.31 eV off (root mean square), where 0.5 was allowed and predicting no change gives 1.28. The values were 1.0 eV off, and the worst, one each of TiO₂ and ZnO, 2.5 eV. Three changes of channel on silica were 0.95 eV off, against 0.57. Six conduction edges by internal photoemission were from 0.4 eV too low to 1.4 eV too high. These figures are from before hydrogen was tethered to the anions in the melt. The channel's gap, which the barrier for electrons subtracts, is unchecked, as are the density, the permittivity and the bonds.", "properties": {}}, "caveats": ["The barriers rest on the dipoles of the film's faces, which the potential and the assumed amount of hydrogen set, and the standard errors leave that out. The potential feels no long-range field, and nothing keeps a film unpolarised. So a stack's barriers are for the film's middle, between faces whose own can differ by 2 eV. An insulator that is grown on a sheet may meet it quite differently, and its screening of the sheet's gap isn't included.", "A stack has a gap if r²SCAN gives it over 0.3 eV at its one k-point. The others are averaged in, and the mean is unsound if they are the majority.", "By our own rule, a cell is partly crystallised if its cations' strongest Bragg peak is over half a perfect crystal's. Glassy ones have 0.15 to 0.4 of it, and some lie between.", "The hybrid's gaps of these glasses can miss those of real films by about 2 eV either way. Silica's is 9.9 eV against a measured 8.9 (Afanas'ev and Stesmans, 2000).", "The quick quench leaves defects in some films, such as molecules of water, or silicon with under four anions."], "against_photoemission": "This very pair wasn't compared. In the check's TiO₂ on monolayer MoS₂, the barrier for holes is within 0.1 eV of one group's measured value. In the check's TiO₂ on multilayer MoS₂, the barrier for holes is 2.49 eV above one group's measured value. Those two groups' measurements conflict by about 2.5 eV, once the calculated change with thickness is allowed for. This design may miss by another amount.", "this_stack": {"electron_barrier_ev": 0.712, "hole_barrier_ev": 2.006, "r2scan_gap_at_one_k_point_ev": 2.019}, "mean_of_all_stacks": {"electron_barrier_ev": 0.654, "hole_barrier_ev": 2.063, "percent_with_a_gap": 100.0}, "partly_crystallised": false, "strongest_bragg_peak_of_the_cations": 0.242, "closest_pair_across_without_hydrogen": {"atoms": "S–O", "angstrom": 2.87}, "hydrogens_on_no_anion": 0, "oxygens_with_two_or_more_hydrogens": 1, "quench_ps": 14.7, "structure_from_learned_potential": {"lattice_angstrom": [[11.0, 0.0, 0.0], [-5.5, 9.526, 0.0], [0.0, 0.0, 24.624]], "sites_fractional": [["Mo", 0.1772, 0.6516, 0.0516], ["S", 0.8437, 0.3176, 0.99], ["S", 0.8439, 0.3193, 0.1163], ["Mo", 0.3443, 0.9854, 0.0524], ["S", 0.0101, 0.6509, 0.9886], ["S", 0.0115, 0.6525, 0.1148], ["Mo", 0.1783, 0.1507, 0.0528], ["S", 0.8458, 0.82, 0.9884], ["S", 0.8456, 0.8177, 0.1146], ["Mo", 0.3449, 0.4842, 0.0514], ["S", 0.0103, 0.1528, 0.9915], ["S", 0.0101, 0.1503, 0.1159], ["Mo", 0.5113, 0.8181, 0.0517], ["S", 0.1765, 0.4837, 0.989], ["S", 0.18, 0.4869, 0.115], ["Mo", 0.5114, 0.3181, 0.0525], ["S", 0.179, 0.9859, 0.9891], ["S", 0.1772, 0.9838, 0.1156], ["Mo", 0.6794, 0.6512, 0.051], ["S", 0.3443, 0.3167, 0.9891], ["S", 0.3448, 0.3192, 0.1156], ["Mo", 0.8433, 0.9837, 0.0526], ["S", 0.5113, 0.6514, 0.9881], ["S", 0.5134, 0.651, 0.1134], ["Mo", 0.6772, 0.1517, 0.0531], ["S", 0.3444, 0.8192, 0.9888], ["S", 0.3439, 0.8174, 0.1146], ["Mo", 0.8441, 0.4848, 0.0524], ["S", 0.5116, 0.1518, 0.9897], ["S", 0.5105, 0.1518, 0.1158], ["Mo", 0.0119, 0.8186, 0.0516], ["S", 0.6777, 0.4831, 0.9887], ["S", 0.6783, 0.4862, 0.1153], ["Mo", 0.0103, 0.3191, 0.0534], ["S", 0.6781, 0.9864, 0.9893], ["S", 0.6765, 0.9837, 0.1158], ["Ti", 0.0422, 0.2387, 0.2973], ["Ti", 0.8412, 0.1229, 0.743], ["Ti", 0.5303, 0.3407, 0.6643], ["Ti", 0.1479, 0.7, 0.6906], ["O", 0.542, 0.5017, 0.6389], ["O", 0.8004, 0.6228, 0.4391], ["O", 0.4086, 0.002, 0.7538], ["O", 0.7085, 0.6958, 0.5591], ["Ti", 0.9498, 0.5127, 0.5482], ["Hf", 0.0539, 0.4021, 0.4456], ["Hf", 0.9186, 0.8247, 0.5408], ["O", 0.9932, 0.9143, 0.2968], ["O", 0.3176, 0.4344, 0.7081], ["Ti", 0.428, 0.0638, 0.6027], ["O", 0.3532, 0.8849, 0.2422], ["O", 0.1341, 0.0714, 0.6729], ["O", 0.4415, 0.4725, 0.3934], ["Ti", 0.2215, 0.8198, 0.5159], ["Ti", 0.3565, 0.3463, 0.4609], ["O", 0.929, 0.5548, 0.3623], ["O", 0.0136, 0.5588, 0.4714], ["O", 0.9605, 0.1895, 0.4848], ["O", 0.0711, 0.0795, 0.879], ["Ti", 0.2806, 0.8649, 0.3707], ["O", 0.1187, 0.4024, 0.3349], ["O", 0.1162, 0.4256, 0.527], ["O", 0.0182, 0.0533, 0.3946], ["O", 0.8566, 0.1175, 0.3181], ["O", 0.8104, 0.2575, 0.7136], ["O", 0.0481, 0.2418, 0.7333], ["Ti", 0.6203, 0.9437, 0.5837], ["O", 0.1123, 0.0054, 0.7798], ["O", 0.5538, 0.1503, 0.4469], ["O", 0.2775, 0.34, 0.8129], ["O", 0.8715, 0.3053, 0.4045], ["Ti", 0.0863, 0.2263, 0.5451], ["O", 0.8591, 0.8886, 0.4767], ["Ti", 0.3045, 0.704, 0.2591], ["O", 0.9656, 0.6262, 0.6696], ["O", 0.6081, 0.6895, 0.4439], ["O", 0.2283, 0.5895, 0.4142], ["O", 0.0831, 0.4957, 0.6991], ["O", 0.2011, 0.3499, 0.4275], ["O", 0.889, 0.128, 0.8124], ["Ti", 0.7882, 0.3517, 0.3537], ["O", 0.0671, 0.2929, 0.2274], ["O", 0.1744, 0.1849, 0.3082], ["O", 0.6672, 0.7576, 0.6645], ["O", 0.1487, 0.6617, 0.566], ["Ti", 0.5768, 0.698, 0.5151], ["O", 0.5535, 0.0595, 0.5426], ["O", 0.0667, 0.2398, 0.6215], ["Ti", 0.8817, 0.0326, 0.4403], ["O", 0.5302, 0.9923, 0.6432], ["O", 0.7837, 0.3633, 0.5152], ["O", 0.6342, 0.8931, 0.5107], ["O", 0.7071, 0.9976, 0.4135], ["O", 0.8766, 0.3789, 0.2885], ["Hf", 0.9574, 0.7948, 0.7892], ["O", 0.8708, 0.986, 0.7084], ["O", 0.2658, 0.5154, 0.6204], ["O", 0.6264, 0.3803, 0.3739], ["O", 0.5298, 0.2569, 0.5858], ["O", 0.3564, 0.7314, 0.7022], ["O", 0.279, 0.9728, 0.5577], ["O", 0.9179, 0.3898, 0.6062], ["Ti", 0.8889, 0.421, 0.6733], ["Ti", 0.4441, 0.4517, 0.7792], ["Ti", 0.9748, 0.0295, 0.6401], ["O", 0.3979, 0.538, 0.5132], ["O", 0.806, 0.8481, 0.8093], ["O", 0.399, 0.1446, 0.6662], ["O", 0.496, 0.4815, 0.2493], ["Ti", 0.479, 0.9204, 0.7143], ["Ti", 0.2915, 0.5058, 0.3713], ["O", 0.2516, 0.2587, 0.523], ["Ti", 0.0117, 0.5652, 0.2889], ["O", 0.6174, 0.8795, 0.293], ["O", 0.8161, 0.7062, 0.7294], ["O", 0.4945, 0.3489, 0.7365], ["Ti", 0.6016, 0.2714, 0.5132], ["O", 0.1349, 0.574, 0.2337], ["O", 0.3904, 0.6231, 0.3117], ["Ti", 0.4852, 0.1934, 0.3848], ["O", 0.0904, 0.8356, 0.3845], ["Hf", 0.5151, 0.945, 0.4597], ["O", 0.051, 0.7981, 0.4932], ["Hf", 0.2411, 0.003, 0.7165], ["O", 0.2476, 0.8737, 0.6589], ["Hf", 0.7744, 0.6434, 0.6432], ["Hf", 0.4495, 0.6199, 0.665], ["O", 0.7286, 0.7429, 0.2309], ["Ti", 0.7047, 0.8028, 0.7364], ["Ti", 0.8451, 0.7448, 0.2813], ["Ti", 0.6744, 0.0229, 0.34], ["O", 0.875, 0.6143, 0.5717], ["O", 0.3639, 0.7662, 0.5066], ["O", 0.3422, 0.2033, 0.4174], ["Ti", 0.561, 0.7059, 0.2664], ["O", 0.1206, 0.787, 0.7492], ["O", 0.7208, 0.4325, 0.667], ["O", 0.626, 0.1648, 0.3379], ["O", 0.9209, 0.6655, 0.8478], ["O", 0.7009, 0.6704, 0.3342], ["O", 0.4654, 0.9008, 0.3779], ["O", 0.4473, 0.7064, 0.2154], ["O", 0.3217, 0.0374, 0.3434], ["O", 0.5393, 0.3842, 0.4847], ["O", 0.6433, 0.9462, 0.7462], ["O", 0.1971, 0.7156, 0.3203], ["O", 0.9196, 0.6418, 0.2565], ["O", 0.7881, 0.0174, 0.6074], ["Hf", 0.0944, 0.1687, 0.8083], ["Ti", 0.2853, 0.5946, 0.5518], ["Ti", 0.6368, 0.5737, 0.3982], ["O", 0.5295, 0.6447, 0.7495], ["O", 0.5619, 0.5004, 0.8361], ["Ti", 0.1251, 0.0233, 0.3467], ["O", 0.3052, 0.9036, 0.4479], ["O", 0.9285, 0.8413, 0.6257], ["O", 0.4873, 0.7378, 0.5913], ["O", 0.0189, 0.0359, 0.5604], ["Ti", 0.9737, 0.6727, 0.4247], ["Ti", 0.1479, 0.3715, 0.6792], ["H", 0.531, 0.4684, 0.2151], ["H", 0.4351, 0.9379, 0.2199], ["H", 0.0804, 0.3854, 0.2189], ["H", 0.3981, 0.4105, 0.2514], ["H", 0.8203, 0.9343, 0.8265], ["H", 0.6618, 0.5452, 0.8415], ["H", 0.9448, 0.6572, 0.8846], ["H", 0.0285, 0.0856, 0.9121]]}, "structure_after_r2scan": {"lattice_angstrom": [[11.0, 0.0, 0.0], [-5.5, 9.526, 0.0], [0.0, 0.0, 24.624]], "sites_fractional": [["Mo", 0.1628, 0.6062, 0.0523], ["S", 0.8296, 0.2722, 0.9904], ["S", 0.8292, 0.2736, 0.1176], ["Mo", 0.3292, 0.9393, 0.0529], ["S", 0.9951, 0.6056, 0.9891], ["S", 0.9968, 0.6067, 0.116], ["Mo", 0.1631, 0.1058, 0.054], ["S", 0.8299, 0.7742, 0.9893], ["S", 0.8301, 0.771, 0.1161], ["Mo", 0.3297, 0.439, 0.0525], ["S", 0.9942, 0.1061, 0.9929], ["S", 0.9955, 0.1052, 0.1177], ["Mo", 0.4958, 0.7722, 0.0529], ["S", 0.1617, 0.4378, 0.9895], ["S", 0.1651, 0.4421, 0.1162], ["Mo", 0.4961, 0.2727, 0.0533], ["S", 0.1633, 0.9408, 0.9895], ["S", 0.1625, 0.9381, 0.1169], ["Mo", 0.6635, 0.6059, 0.0522], ["S", 0.3288, 0.2712, 0.9898], ["S", 0.33, 0.2736, 0.1169], ["Mo", 0.828, 0.938, 0.0542], ["S", 0.4961, 0.6059, 0.989], ["S", 0.4973, 0.6049, 0.1153], ["Mo", 0.663, 0.1059, 0.0539], ["S", 0.3299, 0.7732, 0.9892], ["S", 0.3283, 0.7719, 0.1156], ["Mo", 0.8291, 0.4391, 0.0532], ["S", 0.4972, 0.1063, 0.9901], ["S", 0.4954, 0.1056, 0.1168], ["Mo", 0.9966, 0.7732, 0.0525], ["S", 0.6626, 0.4383, 0.9894], ["S", 0.6627, 0.4402, 0.1166], ["Mo", 0.996, 0.2738, 0.0545], ["S", 0.6632, 0.9397, 0.9902], ["S", 0.6609, 0.9377, 0.1174], ["Ti", 0.0463, 0.2467, 0.2985], ["Ti", 0.8464, 0.1387, 0.7435], ["Ti", 0.5312, 0.3546, 0.664], ["Ti", 0.1494, 0.7144, 0.6892], ["O", 0.543, 0.5156, 0.6384], ["O", 0.8036, 0.6321, 0.4388], ["O", 0.4132, 0.0191, 0.7518], ["O", 0.712, 0.7112, 0.5593], ["Ti", 0.9522, 0.5277, 0.5483], ["Hf", 0.0579, 0.4163, 0.4467], ["Hf", 0.9224, 0.8413, 0.5404], ["O", 0.0016, 0.9367, 0.2977], ["O", 0.3202, 0.4498, 0.7086], ["Ti", 0.4329, 0.0796, 0.6008], ["O", 0.3646, 0.8947, 0.2423], ["O", 0.1392, 0.0881, 0.6723], ["O", 0.4429, 0.482, 0.3931], ["Ti", 0.2223, 0.8326, 0.5146], ["Ti", 0.355, 0.3516, 0.4569], ["O", 0.9374, 0.5664, 0.3623], ["O", 0.022, 0.5768, 0.4712], ["O", 0.9649, 0.2039, 0.485], ["O", 0.0788, 0.0962, 0.8783], ["Ti", 0.286, 0.8748, 0.3686], ["O", 0.1207, 0.4183, 0.3298], ["O", 0.12, 0.4397, 0.5273], ["O", 0.0258, 0.0656, 0.3959], ["O", 0.8618, 0.1301, 0.3231], ["O", 0.8125, 0.2711, 0.7135], ["O", 0.0518, 0.2557, 0.733], ["Ti", 0.6216, 0.9554, 0.5834], ["O", 0.1151, 0.0189, 0.7782], ["O", 0.5555, 0.1617, 0.4463], ["O", 0.2807, 0.3566, 0.8125], ["O", 0.8775, 0.3182, 0.4048], ["Ti", 0.0903, 0.2419, 0.5451], ["O", 0.8598, 0.9046, 0.477], ["Ti", 0.3143, 0.7117, 0.2576], ["O", 0.9664, 0.6395, 0.6691], ["O", 0.6119, 0.7014, 0.4431], ["O", 0.2312, 0.5994, 0.4128], ["O", 0.0838, 0.5095, 0.6991], ["O", 0.1988, 0.3582, 0.4239], ["O", 0.8941, 0.1415, 0.8127], ["Ti", 0.794, 0.3646, 0.3535], ["O", 0.0541, 0.2849, 0.2272], ["O", 0.1868, 0.2055, 0.3109], ["O", 0.669, 0.7723, 0.6648], ["O", 0.1502, 0.6753, 0.5657], ["Ti", 0.5796, 0.709, 0.5144], ["O", 0.5568, 0.0721, 0.5414], ["O", 0.0678, 0.254, 0.6216], ["Ti", 0.8869, 0.049, 0.4394], ["O", 0.5311, 0.0058, 0.6425], ["O", 0.7885, 0.3795, 0.5131], ["O", 0.6337, 0.9024, 0.5107], ["O", 0.709, 0.0117, 0.4151], ["O", 0.8746, 0.3908, 0.2875], ["Hf", 0.9622, 0.8089, 0.7887], ["O", 0.8741, 0.0007, 0.7083], ["O", 0.2671, 0.5298, 0.6212], ["O", 0.6309, 0.3922, 0.3729], ["O", 0.5367, 0.2724, 0.584], ["O", 0.3607, 0.7486, 0.7016], ["O", 0.2836, 0.9872, 0.556], ["O", 0.9188, 0.4037, 0.6059], ["Ti", 0.8896, 0.4343, 0.6732], ["Ti", 0.4471, 0.4654, 0.7791], ["Ti", 0.9791, 0.0449, 0.6402], ["O", 0.3999, 0.5526, 0.5133], ["O", 0.8114, 0.8625, 0.8095], ["O", 0.401, 0.1584, 0.6638], ["O", 0.5083, 0.4898, 0.2542], ["Ti", 0.4855, 0.9363, 0.7143], ["Ti", 0.2914, 0.5139, 0.3695], ["O", 0.2536, 0.2726, 0.5209], ["Ti", 0.0208, 0.5745, 0.288], ["O", 0.6264, 0.8897, 0.2943], ["O", 0.8213, 0.7225, 0.7288], ["O", 0.493, 0.3594, 0.7357], ["Ti", 0.6058, 0.2852, 0.5117], ["O", 0.143, 0.5807, 0.2331], ["O", 0.3977, 0.6342, 0.3114], ["Ti", 0.491, 0.2058, 0.3835], ["O", 0.0956, 0.8473, 0.3825], ["Hf", 0.517, 0.9564, 0.4597], ["O", 0.0528, 0.8138, 0.4922], ["Hf", 0.2436, 0.0155, 0.7151], ["O", 0.244, 0.886, 0.6566], ["Hf", 0.7767, 0.6583, 0.643], ["Hf", 0.4516, 0.634, 0.6659], ["O", 0.7407, 0.755, 0.2329], ["Ti", 0.7085, 0.8174, 0.7369], ["Ti", 0.8589, 0.7621, 0.2833], ["Ti", 0.677, 0.0327, 0.341], ["O", 0.8774, 0.6292, 0.5716], ["O", 0.3653, 0.7793, 0.5072], ["O", 0.3372, 0.2067, 0.4148], ["Ti", 0.5717, 0.7162, 0.2672], ["O", 0.124, 0.8009, 0.7484], ["O", 0.7222, 0.4472, 0.6673], ["O", 0.6288, 0.1758, 0.3388], ["O", 0.9219, 0.6744, 0.8454], ["O", 0.7107, 0.6838, 0.3354], ["O", 0.4698, 0.9108, 0.3777], ["O", 0.4593, 0.7155, 0.2155], ["O", 0.3296, 0.0488, 0.3417], ["O", 0.539, 0.3925, 0.4814], ["O", 0.6481, 0.9606, 0.7467], ["O", 0.2041, 0.7247, 0.319], ["O", 0.938, 0.6634, 0.2579], ["O", 0.7892, 0.0284, 0.6068], ["Hf", 0.0993, 0.1822, 0.808], ["Ti", 0.2904, 0.6107, 0.5525], ["Ti", 0.6408, 0.5849, 0.3985], ["O", 0.5325, 0.6592, 0.7499], ["O", 0.5702, 0.5115, 0.834], ["Ti", 0.1363, 0.041, 0.3481], ["O", 0.3069, 0.9121, 0.4463], ["O", 0.9301, 0.8557, 0.6254], ["O", 0.4876, 0.7502, 0.5917], ["O", 0.022, 0.0509, 0.5605], ["Ti", 0.9784, 0.6859, 0.4236], ["Ti", 0.1505, 0.3869, 0.6791], ["H", 0.5455, 0.4707, 0.2218], ["H", 0.4486, 0.9482, 0.221], ["H", 0.0757, 0.3796, 0.2175], ["H", 0.4112, 0.4159, 0.2571], ["H", 0.8237, 0.9478, 0.827], ["H", 0.6697, 0.5544, 0.8403], ["H", 0.9468, 0.6497, 0.8793], ["H", 0.0361, 0.092, 0.913]]}, "definitions": "The barrier for holes is the channel's valence edge less the insulator's, and that for electrons is the insulator's conduction edge less the channel's. By our own rule, the glass's valence edge passes over one filled level for every 20 anions, which in oxides usually puts it 0.2 to 0.7 eV under the highest, and with nitrogen can put it further. Its conduction edge passes over up to as many empty levels that are spread over fewer than ten atoms.", "run_times": ["r²SCAN and HSE06 on the channel in our DFT code, 2 runs (3 to 12 atoms): 8 to 30 s each on 16 vCPUs (AMD EPYC, Intel Xeon).", "melt, quench and vibrations of the glass with PET-MAD, 6 runs (105 atoms): 1,801 to 2,863 s each on 4 vCPUs (AMD EPYC).", "r²SCAN relaxation of the glass in our DFT code, 6 runs (105 atoms): 238 to 705 s each on 16 vCPUs (AMD EPYC, Intel Xeon).", "levels of the glass in our DFT code, once with HSE06 and twice with dielectric-dependent PBE0, 6 runs (105 atoms): 349 to 1,155 s each on 16 vCPUs (AMD EPYC, Intel Xeon).", "melt and quench of the film with PET-MAD, 16 runs (132 atoms): 1,575 to 3,360 s each on 4 vCPUs (AMD EPYC).", "relaxation of the sheet on the film with PET-MAD and D3, 16 runs (168 atoms): 433 to 799 s each on 4 vCPUs (AMD EPYC).", "r²SCAN+rVV10 relaxation of the stack in our DFT code, 16 runs (168 atoms): 80 to 182 s each on 16 vCPUs (AMD EPYC, Intel Xeon)."]}